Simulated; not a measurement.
{"formula": "EuSbO4", "space_group": "P2_1/c", "property": "Mössbauer parameters", "of": {"nucleus": "121Sb"}, "method": {"name": "r²SCAN", "program": "dft", "known_error": "In our tests its isomer shifts missed 16 measured ones by 0.5 mm/s on average, and its quadrupole couplings missed 83 measured ones of various elements, three of them Sb's, by 10% in the median."}, "notes": ["The parameters are for atoms at rest. Velocities are for the γ ray of 37.13 keV. The coupling is eQVzz, for the ground level's tabulated quadrupole moment Q of −543 mb (Stone, IAEA, INDC(NDS)-0833, 2021).", "The hyperfine field rests on the calculated magnetic order, leaves out its orbital and dipolar parts, and isn't given as a value. At Sb in Pd₂MnSb it was 15% too large (Phys. Rev. C 13, OSTI 7362589).", "The isomer shift is against InSb, from the density at the nucleus by a straight line that is fitted to the measured shifts of 16 sites. In our tests that line put InSb itself at +0.47 mm/s, and not at zero. How well it ranks similar crystals hasn't been tested.", "Spin–orbit coupling is left out, which can move the gradients at and beside Eu and Sb. In our tests it moved some heavy elements' by next to nothing, and Bi's in Bi₂Se₃ by over half.", "The gradients are those of the magnetic state, whose order, uneven filling of the orbitals or slight distortion can give a site a gradient or an asymmetry that the structure's symmetry forbids.", "The remaining notes are on the crystal's structure and ground state.", "r²SCAN puts Eu's filled 4f levels too high, which narrows the gap of a compound of divalent Eu or closes it, and its volume can be 5% too small. It also binds trivalent Eu too weakly, by about 0.6 eV for each Eu atom beyond its usual error, in our test against measurement.", "Beside the open 4f shell of trivalent Ce, Eu or Yb, the gap in r²SCAN usually opens at the 4f levels, and was 4 to 8 times too narrow in our tests on five oxides.", "r²SCAN can choose the wrong magnetic order, or give one to a crystal that really has none."], "caution": "The crystal's structure or ground state is in some doubt; see the notes after the results.", "structure": {"cell": {"a": 7.652, "b": 5.416, "c": 7.578, "beta": 99.72}, "sites": [["Eu", "4e", 0.1444, 0.228, 0.3958], ["Sb", "4e", 0.3371, 0.7316, 0.1959], ["O", "4e", 0.12, 0.519, 0.1708], ["O", "4e", 0.1683, 0.5006, 0.6274], ["O", "4e", 0.331, 0.6334, 0.9418], ["O", "4e", 0.4393, 0.0878, 0.8036]], "relaxed_in": "r²SCAN", "starting_structure": "a calculated one from the Materials Project"}, "values": {"sites": {"Sb": {"isomer_shift_mm_per_s": 8.13, "quadrupole_coupling_mm_per_s": -2.5, "Vzz_1e21_V_per_m2": 5.69, "asymmetry": 0.17, "Vzz_axis": "at 86° to its shortest bond (to O)", "contact_hyperfine_field_T": null}}}, "ground_state": {"method": "r²SCAN", "program": "dft", "energy_above_hull_meV_per_atom": 0, "magnetic_order": "ferromagnetic", "kind_of_order_is_decided_in_this_method": false}, "notes_on_the_results": {"notes": ["At Sb the calculation gives a contact hyperfine field of +8.2 T, counted as positive along the crystal's net spin moment.", "By Löwdin's projections, Sb's valence shell holds 0.97 s and 1.74 p electrons, of which the p orbital along the axis of Vzz holds 0.57 electrons, and the two across it 0.58 each on average. These counts move charge from anions to cations, so they compare only between sites with like neighbours, and to about 0.03 electron. In our tests an imbalance of under 0.2 electron followed the gradient poorly. In a few test crystals an s electron was worth about −19 mm/s of shift, and a p electron +1.", "The remaining notes are on the crystal's structure and ground state.", "Its Eu has a moment of about 6 μB, which marks it as trivalent, or nearly so. The real trivalent ion has no moment in its ground state, since its orbital moment, which is left out here, cancels its spin. r²SCAN also puts its one empty majority-spin 4f level at or just above the Fermi level, which closes any real gap or makes it far too narrow.", "The magnetic order is undecided, since the lowest states are too close to rank with confidence."]}, "run_times": {"this_property": ["r²SCAN single point with electric field gradients (24 atoms, 128 k-points, spin-polarised): 87 s on 16 vCPUs (AMD EPYC).", "r²SCAN single point (24 atoms, 128 k-points, spin-polarised): 62 s on 16 vCPUs (AMD EPYC).", "Together these used 40 vCPU-minutes."]}}